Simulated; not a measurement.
{"formula": "CeCrF5", "space_group": "C2/c", "property": "magnetic ordering temperature, exchange couplings and magnons", "method": {"name": "r²SCAN+U (U = 1 eV on Ce and 1 eV on Cr) fit to collinear orders' energies, with a classical Monte Carlo", "program": "The DFT code and UppASD 6.0.2", "known_error": "On oxides and fluorides with a U it was mostly too low, and came within a quarter of the measured ordering temperature for 7 of 9 in our first test but only 1 of 11 in a second, where it gave 0.1 to 2 times the measured one, and it was far too high for a ferromagnetic iodide."}, "notes": ["These values belong to the calculated collinear order, which may well not be the real one, and another order would have others.", "The couplings are from the energies of collinear orders, with the relaxed crystal held. 24 runs were made, in cells of up to 28 atoms. The k-meshes have 24 to 45 points.", "The Curie–Weiss temperature is much rougher than an ordering temperature, and can have the wrong sign where couplings compete.", "With a U the couplings and magnons may still be too strong. Classical spins order too low, which can hide that in the temperature.", "The remaining notes are on the crystal's structure and ground state.", "In our tests on five chlorides and bromides, the gap in r²SCAN with a U was up to 1.5 eV too narrow. We have tested no fluoride, whose gap may be several eV too narrow.", "r²SCAN+U can choose the wrong magnetic order, or give one to a crystal that really has none."], "caution": "Some of these results are doubtful; see the notes after them.", "structure": {"cell": {"a": 9.184, "b": 7.348, "c": 7.625, "beta": 113.32}, "sites": [["Ce", "4e", 0, 0.4429, 0.25], ["Cr", "4a", 0, 0, 0], ["F", "4e", 0, 0.1046, 0.25], ["F", "8f", 0.0128, 0.3217, 0.9643], ["F", "8f", 0.2295, 0.0364, 0.6214]], "relaxed_in": "r²SCAN+U (U = 1 eV on Ce and 1 eV on Cr)", "starting_structure": "a calculated one from the Alexandria database"}, "values": {"curie_temperature_K": null}, "ground_state": {"method": "r²SCAN+U", "program": "dft", "energy_above_hull_meV_per_atom": 90, "magnetic_order": "ferromagnetic", "kind_of_order_is_decided_in_this_method": false}, "notes_on_the_results": {"notes": ["Because of the f moments of Ce, none of the figures below is given as a value.", "They are fitted to E = −Σ J e·e over pairs of unit vectors, so a positive J favours parallel spins. There are 16 couplings, out to 7.3 Å, which take in those of longer bonds. Of the couplings, 10 are too small to tell from none, and taken as none. The fit has no separate term for one bond within that reach, at 7.35 Å, so its coupling is either missing or taken in by others. The fit misses the energies by 0.01 meV per spin, where those energies span 2.8 meV per spin. The spins are Ce 1.0 and Cr 4.0 μB, by the orders' net moments. Spin–orbit coupling is left out, and the functional describes the f moments of Ce badly, so what follows may be far from the truth.", "The chief couplings in meV, each with the first atom's number of such neighbours: Ce–Cr +0.11 (2 at 3.77 Å), +0.33 (2 at 4.24 Å), +0.97 (2 at 4.52 Å); Cr–Cr −0.89 (2 at 3.81 Å), +0.03 (2 at 5.88 Å); Ce–Ce −0.10 (2 at 3.90 Å).", "All of one atom's couplings add up to: Ce +2.62, Cr +1.10 meV.", "Cooled in UppASD, the model ends in a spiral with a period of about 13 Å, 0.19 meV per spin below this order. That gain is 16.8% of the cooled state's energy. In that state the Cr–Cr pairs at 3.81 Å that are parallel in this order have a mean cosine of −0.30, and the Ce–Cr pairs at 4.52 Å that are parallel in this order have a mean cosine of +0.59.", "In a classical Monte Carlo (UppASD) the cooled state orders at 3.4 K, against 8.9 K in mean field. That state isn't the collinear order that was calculated. The Curie–Weiss temperature is −1.2 K for these classical spins.", "With the same couplings, quantum spins that all had one S would have mean-field and Curie–Weiss temperatures (S + 1)/S times as large as these classical ones. But the model's moments differ in size, and if the real spins do too, no such factor holds.", "The remaining notes are on the crystal's structure and ground state.", "The lowest calculated mixture of competing phases rests on the fitted energy of Cr, with which that metal's compounds are usually off by 0.1 eV for each of its atoms, and seldom by over 0.3. Alloys and other metal-rich compounds of Cr are left out in r²SCAN+U, and one of them might lower the mixture.", "The magnetic order is undecided, since the lowest states are too close to rank with confidence."]}, "run_times": {"this_property": ["r²SCAN+U single point, 4 runs (14 atoms, 45 k-points, spin-polarised): 44 s to 2.1 min each on 4 vCPUs (Intel Xeon), summing to 4.5 min.", "r²SCAN+U single point, 20 runs (28 atoms, spin-polarised): from 11 s to 1.8 min (both of those: 3×3×3 k-mesh) on 16 vCPUs, summing to 19 min.", "UppASD, classical Heisenberg Monte Carlo temperature scan with the model's ground state (4 spins and 18 couplings per cell, supercells of some thousands of spins): 42 s on 16 vCPUs (AMD EPYC).", "Together these used 5.4 vCPU-hours."]}}